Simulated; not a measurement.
{"formula": "NbVFe4", "space_group": "F-43m", "property": "electric field gradients and quadrupole couplings", "method": {"name": "r²SCAN", "program": "dft", "known_error": "In our tests on 74 crystals, none a known magnet or with a U, 83 quadrupole couplings lay typically 10% from the measured ones, but small ones can be far off, and in four salts with nearly degenerate d orbitals Fe's Mössbauer splittings were mostly 1.6 to 3 times too large."}, "notes": ["The gradients are for atoms at rest. Vzz is the tensor's principal value of largest size.", "The gradients are those of the magnetic state, whose order, uneven filling of the orbitals or slight distortion can give a site a gradient or an asymmetry that the structure's symmetry forbids. Where it makes a site's atoms differ, the largest is given.", "The remaining notes are on the crystal's structure and ground state.", "r²SCAN puts the magnetic metals Cr, Fe and Co too low in energy beside many of their compounds, so one that has been made can seem unstable, most of all where that element is among its competing phases.", "r²SCAN can give a metal moments that are too large, or that the real one lacks, and can choose the wrong order."], "caution": "The crystal's structure or ground state is in some doubt; see the notes after the results.", "values": {"sites": {"Nb": {"Vzz_1e21_V_per_m2": 0.0}, "V": {"Vzz_1e21_V_per_m2": 0.0}, "Fe": {"Vzz_1e21_V_per_m2": -5.13, "asymmetry": 0.0, "Vzz_axis": "along ⟨111⟩"}}}, "structure": {"cell": {"a": 6.784}, "sites": [["Nb", "4a", 0, 0, 0], ["V", "4c", 0.25, 0.25, 0.25], ["Fe", "16e", 0.6248, 0.6248, 0.6248]], "relaxed_in": "r²SCAN", "starting_structure": "a calculated one from the Alexandria database"}, "ground_state": {"method": "r²SCAN", "program": "dft", "energy_above_hull_meV_per_atom": 107, "magnetic_order": "ferrimagnetic", "kind_of_order_is_decided_in_this_method": false}, "notes_on_the_results": {"notes": ["Among the atoms of Fe, Vzz lies along 4 different directions.", "By Löwdin's projections, Fe's d orbitals hold 6.79 electrons, and dxy + dx²−y² − (dxz + dyz)/2 − dz² is −0.08, with z along the axis of Vzz. These counts move charge from anions to cations, so they compare only between sites with like neighbours, and to about 0.03 electron. A positive imbalance makes Vzz more positive, but uneven p orbitals, which aren't counted, often outweigh it.", "The remaining notes are on the crystal's structure and ground state.", "The magnetic order is undecided, since the lowest states are too close to rank with confidence."]}, "run_times": {"this_property": ["r²SCAN single point with electric field gradients (6 atoms, 17×17×17 k-mesh, spin-polarised): 38 s on 16 vCPUs (AMD EPYC).", "r²SCAN single point with electric field gradients (6 atoms, 13×13×13 k-mesh, spin-polarised): 73 s on 4 vCPUs (AMD EPYC).", "r²SCAN single point (6 atoms, 11×11×11 k-mesh, spin-polarised): 46 s on 4 vCPUs (AMD EPYC).", "Together these used 18 vCPU-minutes."]}}